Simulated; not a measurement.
{"formula": "Na2ZnB2O5", "space_group": "C2/c", "property": "band gap", "method": {"name": "HSE06, without phonons or spin–orbit coupling, but for the values that name the coupling", "program": "dft", "known_error": "In our tests on crystals other than halides to which it gave 4 to 6 eV, HSE06 missed 14 measured band gaps by 0.4 eV on average, nearly always too narrow, and 28 edges of absorption by as much, either way."}, "notes": ["HSE06's band edges were sought on its k-mesh, at points where the ground state's bands lie at or near their edges, and where its own levels pointed to a narrower gap. So a place that symmetry doesn't fix is usually taken from those bands, and is only rough.", "Coordinates of k are in the reciprocal axes of the conventional cell."], "structure": {"cell": {"a": 5.892, "b": 8.914, "c": 9.309, "beta": 96.92}, "sites": [["Na", "8f", 0.0128, 0.2106, 0.0693], ["Zn", "4e", 0, 0.7829, 0.25], ["B", "8f", 0.1609, 0.5011, 0.6659], ["O", "4e", 0, 0.4346, 0.25], ["O", "8f", 0.1712, 0.3518, 0.6409], ["O", "8f", 0.1958, 0.1, 0.8898]], "relaxed_in": "r²SCAN", "starting_structure": "a calculated one from the Open Quantum Materials Database"}, "values": {"band_gap_eV": 5.34, "gap_type": "indirect, but nearly direct", "valence_top_at": "near k = (0.25, 0, 0.08)", "conduction_bottom_at": "Γ", "least_direct_gap_eV": 5.35, "least_direct_gap_at": "Γ", "band_gap_with_spin_orbit_eV": 5.34}, "ground_state": {"method": "r²SCAN", "program": "dft", "energy_above_hull_meV_per_atom": 16, "band_gap_eV": 4.04, "magnetic_order": "none"}, "notes_on_the_results": {"notes": ["At their nearest, the two edges' k-points lie 0.28 Å⁻¹ apart.", "Spin–orbit coupling doesn't change the gap in r²SCAN on this structure, and so is taken not to change HSE06's."]}, "run_times": {"this_property": ["HSE06 single point with band energies (20 atoms, 30 k-points, bands at 5 k-points): 18 s on 16 vCPUs (Intel Xeon).", "r²SCAN+SOC single point with band energies (20 atoms, 45 k-points, with a search for the band edges over many further k-points): 11 s on 16 vCPUs (AMD EPYC).", "Together these used 7.7 vCPU-minutes.", "Of these, the runs added for a study of the band edges with spin–orbit coupling (methods run: r²SCAN+SOC) used 2.9 vCPU-minutes.", "A calculation may also rest on runs that weren't added for it."]}}